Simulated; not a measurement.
{"formula": "CoPd", "space_group": "P4/mmm", "property": "a calculation that gave no result", "of": {"calculation": "small strains"}, "method": {"name": "small strains, for the crystal as relaxed in r²SCAN", "program": "The DFT code for the ground state"}, "notes": ["The remaining notes are on the crystal's structure and ground state.", "r²SCAN puts the magnetic metals Cr, Fe and Co too low in energy beside many of their compounds, so one that has been made can seem unstable, most of all where that element is among its competing phases.", "r²SCAN can give a metal moments that are too large, or that the real one lacks, and can choose the wrong order."], "structure": {"cell": {"a": 2.64, "c": 3.765}, "sites": [["Co", "1a", 0, 0, 0], ["Pd", "1d", 0.5, 0.5, 0.5]], "relaxed_in": "r²SCAN", "starting_structure": "a calculated one from the Alexandria database"}, "ground_state": {"method": "r²SCAN", "program": "dft", "energy_above_hull_meV_per_atom": 78, "magnetic_order": "ferromagnetic"}, "notes_on_the_results": {"notes": ["A strained cell's electrons did not reach self-consistency."]}, "run_times": {"this_calculation": ["r²SCAN relaxation in a fixed cell for the elastic constants, 2 runs (2 atoms, 21,142 k-points, spin-polarised, 1 step): 1.7 to 2.0 min each on 16 vCPUs (AMD EPYC).", "r²SCAN relaxation in a fixed cell for the elastic constants, with its SCF unconverged, 4 runs (2 atoms, 21,142 k-points, spin-polarised): 3.1 to 6.1 min each on 16 vCPUs (AMD EPYC), summing to 18 min.", "Together these used 5.8 vCPU-hours."]}}